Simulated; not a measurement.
{"formula": "KAgPdF6", "space_group": "P312", "property": "refractive index and optical absorption", "method": {"name": "r²SCAN by independent particles, moved to HSE06's gap, without excitons, local fields, phonons or spin–orbit coupling", "program": "dft", "known_error": "In our tests on 54 crystals with direct gaps over 1.2 eV, it missed the refractive index measured below the gap by 3% on average, while Abbe numbers were about a quarter too high, and absorption near the edge was often only half the measured."}, "notes": ["If this gap lies between the filled and the empty d levels of Pd, excitations within that shell can absorb light far below it.", "The onsets share the error of HSE06's gap. We have no test on such crystals, and in our tests on nine compounds of Pd, Pt or Ir without moments, none an oxide, fluoride or chloride, HSE06 missed the measured gap by 0.3 eV on average, either way.", "Coordinates of k are in the reciprocal axes of the conventional cell.", "The remaining notes are on the crystal's structure and ground state.", "r²SCAN puts Cu's and Ag's filled d levels too high, so such a compound's gap is typically 1 to 2 eV too narrow, and can close."], "caution": "Some of these results are doubtful; see the notes after them.", "structure": {"cell": {"a": 5.938, "c": 5.116}, "sites": [["K", "1a", 0, 0, 0], ["Ag", "1d", "1/3", "2/3", 0.5], ["Pd", "1f", "2/3", "1/3", 0.5], ["F", "6l", 0.3994, 0.0601, 0.7077]], "relaxed_in": "r²SCAN", "starting_structure": "a calculated one from the Alexandria database"}, "values": {"refractive_index_at_long_wavelengths": 1.68, "electronic_permittivity": 2.84, "refractive_index_at_589_nm": 1.8, "refractive_index_at_589_nm_by_polarisation": {"across c": 1.89, "along c": 1.6}, "birefringence_at_long_wavelengths": 0.166, "birefringence_at_589_nm": 0.29, "abbe_number": 4.4, "onset_of_direct_absorption_at_1_per_μm_eV": 2.89, "onset_above_band_gap_eV": 0.05, "onset_of_direct_absorption_at_10_per_μm_eV": 2.9, "direct_absorption_at_589_nm_per_μm": 0, "efficiency_of_an_ideal_solar_cell_0.5_μm_thick_by_direct_absorption_percent": 3.9}, "ground_state": {"method": "r²SCAN", "program": "dft", "energy_above_hull_meV_per_atom": 38, "magnetic_order": "none"}, "notes_on_the_results": {"notes": ["Every transition is moved up by 1.37 eV, which makes the least direct gap 2.89 eV, as in HSE06. The band gap in HSE06 is 2.84 eV, and without phonons nothing is absorbed between the two.", "The transition across r²SCAN's least direct gap, at a point near k = (0.65, −0.33, 0.28), is weak: its Kane energy 2|p|²/m is 0.07 eV, as a mean over polarisations (0.10 across c and 0.00 along c). No transition at that point up to 3.0 eV higher has a mean Kane energy of 1 eV. But absorption is strong just above that gap, so the transition across the least direct gap doesn't describe the edge.", "The polarisations' onsets lie close together: their spread, from where one reaches 1 per μm to where all do, is 0.05 eV.", "Up to 10 eV, the mean ε₂, smoothed by 0.1 eV, has 5 peaks, of which the lowest in energy and the most prominent are 4.9 at 3.0 eV, 0.67 at 3.7 eV, 4.7 at 6.3 eV and 12 at 7.5 eV.", "Sunlight (AM1.5G) offers 2.8 mA/cm² above the band gap of 2.84 eV, of which a film 500 nm thick on a mirror, with no reflection at its front, absorbs 1.7. With only the radiative loss of a perfect absorber with that gap, a film's efficiency would be 3.9%.", "Spin–orbit coupling, which is left out, narrows the band gap by 0.10 eV, and may move the onsets by as much."]}, "run_times": {"this_property": ["HSE06 single point with band energies (9 atoms, 150 k-points, bands at 4 k-points): 85 s on 16 vCPUs (Intel Xeon).", "r²SCAN single point with independent-particle optics (9 atoms, 150 k-points, 81 bands, k·p interpolation between the k-points): 39 s on 4 vCPUs (Intel Xeon).", "r²SCAN single point with independent-particle optics (9 atoms, 150 k-points, 1 k-point for the optics, 20 empty bands): 19 s on 4 vCPUs (Intel Xeon).", "Together these used 27 vCPU-minutes."]}}